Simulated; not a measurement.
{"material": "amorphous SiO₂/largely crystalline HfO₂ with an oxide layer of 75% Mo and 25% Tc", "family": "dipole layers between amorphous silica and largely crystalline hafnia", "design": {"dopant": "Tc", "codopant": "Mo", "share": 75}, "added_cations_1e14_per_cm2": {"Mo": 5.44, "Tc": 1.81}, "method": "Learned potentials made this structure. NEP89 quenched the two films, and PET-MAD relaxed them, and then, with every mass set to 25 u, melted the middle of the stack at 5000 K, held it at 3200 K for 4.5 ps, cooled it to 1400 K in 9 ps and then to 100 K, and relaxed it. r²SCAN at 500 eV (PAW, Γ point, dipole correction) then relaxed it for up to 12 steps, towards 0.12 eV/Å. Atoms tagged 0 stayed where the potentials put them, and those tagged 2 moved as one body. The undoped stacks' and crystalline oxides' values were calculated beforehand in the DFT code, with the same PAW files. A threshold shift is the vacuum step of a blank, which is the same stack with a layer of HfO₂, less this stack's. In trials with Tc alone, no chain of bonds joined the silica to the hafnia in 8 of 11 cells. The shift of such a cell is that of two separate faces with the oxide between them, and not of a bonded gate stack.", "check_against_measurements": "This method missed its check: for six elements, differences between mean shifts were 0.32 V off, where 0.25 was allowed and predicting no change gives 0.44. That supports a large change's direction, and not its size. The other quantities are unchecked. No measured shift was compared for Mo. No measured shift was compared for Tc.", "limits": "There is no silicon channel, gate metal or fixed charge, and the layer was put at the interface by hand. The potentials have no explicit long-range electrostatics. PET-MAD's energies favour large dipoles more than r²SCAN's do, so it probably exaggerates differences between layers. The slab's free faces can set its gap. The melt's height is fixed by an assumed volume for each oxide, which the added thickness mostly repeats.", "note": "This is one small glass. Its step scatters from glass to glass by 0.6 to 1.2 V, depending on the layer, so only the mean of many is a prediction. A state's shares are as the DFT code divides it among the atoms, and another division would give other shares.", "zero_of_the_shifts": "The blank only adds HfO₂ to HfO₂, which should shift nothing, yet its vacuum step lies 0.26 ± 0.05 V from that of the stack with no layer, for an unknown cause. So the zero of these shifts is unsure by about that much, and those from the blank were mostly more negative than the measured ones.", "r2SCAN": {"vacuum_step_hafnia_less_silica_eV": -1.753, "slab_gap_eV": 1.7, "highest_filled_state_shares": {"O": 0.95, "Si": 0.0, "Hf": 0.04, "Mo": 0.0, "Tc": 0.01}, "lowest_empty_state_shares": {"O": 0.48, "Si": 0.0, "Hf": 0.02, "Mo": 0.0, "Tc": 0.49}, "threshold_shift_V": 0.463, "largest_force_left_eV_per_angstrom": 0.112, "dopants": {"Mo": {"effective_coordination_number": 3.92, "oxygen_bond_angstrom": 1.783, "share_of_its_oxygens_on_Si": 0.27, "share_of_its_oxygens_on_Hf": 0.42}, "Tc": {"effective_coordination_number": 4.0, "oxygen_bond_angstrom": 1.736, "share_of_its_oxygens_on_Si": 0.0, "share_of_its_oxygens_on_Hf": 0.5}}, "Si_O_Si_bridges": 44, "oxygens_on_one_Si": 8, "O_O_bonds": 0}, "structure_from_the_learned_potentials": {"cell_angstrom": [10.5, 10.5, 31.0], "elements": "O Si O Si O O O Si Si Si Si O O O O O O O Si O O O O O O O O Si Si O O O Si Si Si Si O O O O O Si O Si Si O O Si O O O Si Si Si O O Si O O O O O O O O O O Si Si O O Si O O O Hf Hf O O O O Hf Hf O O Hf O O O Hf Hf O Hf O O O O O O Hf Hf Hf O Hf Hf O O O O O O O O O Hf Hf Hf O O O O Hf Hf O O O Hf O O Hf O Hf Hf O Hf O O O O Hf O O O O Mo O Mo Tc O O O O O O O O O Mo Tc O O O O O O O Mo O Mo O O Mo O O O O O", "tags": "000111001000100001110011001000101100001100001110000111111100111110111110122111221122221221111121112222111211111111122221222222111121212122122222111111111111111111111111111111111", "positions_angstrom": [[5.39, 8.342, 5.656], [2.246, 3.444, 5.74], [2.34, 6.485, 7.724], [3.565, 8.998, 10.7], [9.083, 5.192, 10.513], [5.056, 8.601, 10.189], [1.194, 2.421, 5.022], [0.856, 8.887, 6.238], [7.798, 4.406, 9.908], [4.861, 2.137, 6.354], [2.404, 6.354, 6.095], [0.125, 1.775, 7.348], [9.691, 9.482, 10.102], [1.341, 10.381, 5.801], [5.27, 7.155, 7.972], [6.27, 3.005, 6.366], [5.158, 4.375, 8.215], [3.202, 3.691, 9.651], [2.043, 1.137, 10.872], [2.143, 6.612, 13.446], [3.773, 2.955, 5.448], [7.704, 4.504, 8.25], [8.979, 10.064, 12.489], [0.007, 6.79, 14.851], [3.962, 6.274, 5.726], [1.108, 8.76, 7.836], [2.539, 8.081, 9.853], [6.443, 4.4, 7.219], [5.823, 9.786, 6.27], [7.312, 9.922, 5.681], [7.333, 0.337, 9.968], [1.628, 7.661, 5.5], [1.408, 5.914, 14.722], [5.519, 5.039, 11.958], [0.986, 2.712, 8.328], [5.941, 8.342, 8.827], [6.418, 5.698, 6.227], [5.719, 9.681, 7.898], [5.454, 2.369, 10.176], [6.622, 10.052, 14.475], [4.353, 1.982, 7.906], [0.433, 1.247, 5.844], [5.031, 0.62, 5.796], [8.786, 10.09, 6.234], [10.262, 9.689, 11.602], [3.258, 0.095, 10.552], [3.234, 8.655, 12.259], [1.553, 7.498, 8.738], [9.752, 8.802, 5.971], [9.444, 0.815, 5.382], [1.853, 4.984, 5.405], [2.698, 3.935, 11.168], [0.134, 5.133, 10.031], [1.886, 8.146, 12.989], [0.86, 0.379, 11.66], [2.486, 2.435, 11.776], [6.858, 1.7, 10.69], [6.439, 5.011, 10.624], [0.121, 3.906, 8.975], [8.699, 10.322, 7.849], [7.515, 8.316, 9.182], [3.932, 4.754, 11.809], [5.697, 6.387, 12.851], [0.398, 6.603, 9.411], [1.486, 1.687, 9.466], [2.088, 3.343, 7.339], [1.306, 4.783, 11.124], [8.324, 9.752, 9.296], [4.558, 3.106, 9.027], [7.956, 2.853, 10.358], [6.756, 1.32, 12.253], [5.295, 6.881, 6.37], [1.225, 4.315, 14.376], [7.795, 0.545, 25.974], [7.467, 9.295, 24.16], [1.936, 5.719, 21.72], [7.283, 8.63, 20.546], [1.026, 7.516, 22.303], [10.236, 0.55, 25.923], [4.938, 9.302, 23.964], [8.675, 7.747, 16.381], [3.019, 2.125, 18.358], [1.105, 4.045, 24.449], [2.544, 4.044, 25.975], [4.986, 7.55, 25.922], [8.941, 5.796, 25.549], [4.972, 0.513, 21.815], [7.795, 4.045, 25.978], [2.218, 2.295, 24.161], [4.574, 2.64, 21.878], [5.451, 0.661, 19.684], [5.174, 2.387, 18.218], [5.287, 4.361, 17.969], [5.187, 9.017, 20.16], [2.545, 0.544, 25.975], [10.098, 5.838, 17.83], [3.833, 0.173, 18.53], [8.034, 3.692, 19.16], [7.467, 2.297, 24.162], [3.69, 5.795, 25.55], [3.69, 9.294, 25.549], [6.355, 4.047, 24.45], [3.295, 4.247, 18.222], [5.226, 5.82, 21.733], [0.28, 9.27, 21.65], [2.217, 9.295, 24.161], [0.685, 2.455, 19.842], [1.243, 5.322, 20.02], [2.249, 7.397, 18.652], [5.332, 7.167, 15.153], [2.158, 5.993, 16.127], [1.03, 3.995, 22.377], [6.106, 4.044, 22.392], [2.984, 2.299, 16.16], [0.063, 2.324, 21.809], [1.104, 0.546, 24.45], [8.941, 2.296, 25.551], [10.236, 4.051, 25.919], [10.19, 2.302, 23.965], [6.107, 7.682, 22.188], [7.796, 7.545, 25.974], [1.105, 7.546, 24.447], [8.94, 9.295, 25.55], [2.545, 7.544, 25.973], [10.189, 9.305, 23.963], [10.189, 5.804, 23.964], [2.211, 9.343, 18.719], [0.663, 8.951, 16.998], [6.13, 8.831, 17.287], [1.715, 5.598, 18.108], [2.217, 5.794, 24.16], [4.164, 9.028, 21.811], [6.355, 7.546, 24.449], [0.969, 0.591, 22.367], [6.354, 0.545, 24.448], [0.457, 1.626, 15.172], [7.468, 5.795, 24.163], [10.236, 7.55, 25.92], [3.607, 7.014, 21.652], [3.69, 2.294, 25.551], [4.94, 2.301, 23.966], [4.985, 4.05, 25.922], [4.986, 0.547, 25.921], [4.939, 5.804, 23.965], [10.481, 8.604, 15.452], [9.449, 0.912, 20.762], [8.515, 6.572, 17.656], [4.889, 7.87, 16.701], [7.177, 5.44, 17.446], [7.613, 5.595, 21.118], [1.443, 0.779, 18.117], [6.078, 4.032, 13.161], [1.475, 8.968, 14.365], [8.202, 1.805, 14.595], [7.793, 5.549, 14.795], [3.625, 4.462, 21.898], [8.061, 7.461, 19.14], [1.392, 2.931, 15.663], [7.464, 3.922, 20.72], [2.477, 9.403, 20.79], [0.555, 8.336, 12.054], [7.234, 10.361, 19.649], [3.53, 2.114, 20.302], [9.142, 1.262, 17.935], [5.606, 4.894, 19.91], [8.893, 8.793, 21.584], [6.159, 5.39, 14.476], [0.854, 3.558, 17.225], [7.754, 0.49, 13.64], [8.726, 3.288, 21.757], [0.255, 9.592, 19.56], [10.285, 0.955, 19.119], [3.447, 8.786, 16.694], [6.275, 2.41, 20.682], [5.318, 4.568, 15.835], [9.356, 9.801, 14.987], [4.688, 6.545, 17.788]]}, "structure_after_r2SCAN": {"cell_angstrom": [10.5, 10.5, 31.0], "elements": "O Si O Si O O O Si Si Si Si O O O O O O O Si O O O O O O O O Si Si O O O Si Si Si Si O O O O O Si O Si Si O O Si O O O Si Si Si O O Si O O O O O O O O O O Si Si O O Si O O O Hf Hf O O O O Hf Hf O O Hf O O O Hf Hf O Hf O O O O O O Hf Hf Hf O Hf Hf O O O O O O O O O Hf Hf Hf O O O O Hf Hf O O O Hf O O Hf O Hf Hf O Hf O O O O Hf O O O O Mo O Mo Tc O O O O O O O O O Mo Tc O O O O O O O Mo O Mo O O Mo O O O O O", "tags": "000111001000100001110011001000101100001100001110000111111100111110111110122111221122221221111121112222111211111111122221222222111121212122122222111111111111111111111111111111111", "positions_angstrom": [[5.39, 8.342, 5.656], [2.246, 3.444, 5.74], [2.34, 6.485, 7.724], [3.575, 9.026, 10.673], [9.098, 5.192, 10.521], [5.063, 8.602, 10.186], [1.194, 2.421, 5.022], [0.856, 8.887, 6.238], [7.805, 4.417, 9.918], [4.861, 2.137, 6.354], [2.404, 6.354, 6.095], [0.125, 1.775, 7.348], [9.683, 9.477, 10.147], [1.341, 10.381, 5.801], [5.27, 7.155, 7.972], [6.27, 3.005, 6.366], [5.158, 4.375, 8.215], [3.24, 3.707, 9.671], [2.074, 1.157, 10.862], [2.255, 6.768, 13.574], [3.773, 2.955, 5.448], [7.704, 4.504, 8.25], [9.044, 10.129, 12.556], [0.236, 7.051, 15.12], [3.962, 6.274, 5.726], [1.108, 8.76, 7.836], [2.535, 8.1, 9.852], [6.443, 4.4, 7.219], [5.823, 9.786, 6.27], [7.312, 9.922, 5.681], [7.346, 0.334, 9.986], [1.628, 7.661, 5.5], [1.603, 6.152, 14.93], [5.547, 5.095, 12.036], [0.986, 2.712, 8.328], [5.941, 8.342, 8.827], [6.418, 5.698, 6.227], [5.719, 9.681, 7.898], [5.481, 2.363, 10.175], [6.738, 10.244, 14.608], [4.353, 1.982, 7.906], [0.433, 1.247, 5.844], [5.031, 0.62, 5.796], [8.786, 10.09, 6.234], [10.289, 9.714, 11.632], [3.28, 0.121, 10.51], [3.276, 8.73, 12.243], [1.553, 7.498, 8.738], [9.752, 8.802, 5.971], [9.444, 0.815, 5.382], [1.853, 4.984, 5.405], [2.739, 3.945, 11.186], [0.15, 5.126, 10.04], [1.956, 8.269, 13.042], [0.888, 0.401, 11.642], [2.527, 2.438, 11.78], [6.89, 1.71, 10.691], [6.464, 5.01, 10.692], [0.121, 3.906, 8.975], [8.699, 10.322, 7.849], [7.517, 8.319, 9.18], [3.972, 4.737, 11.872], [5.682, 6.485, 12.877], [0.411, 6.599, 9.424], [1.508, 1.708, 9.464], [2.088, 3.343, 7.339], [1.333, 4.778, 11.128], [8.332, 9.751, 9.303], [4.577, 3.099, 9.032], [7.982, 2.858, 10.334], [6.831, 1.388, 12.274], [5.295, 6.881, 6.37], [1.357, 4.549, 14.641], [8.123, 0.93, 26.207], [7.795, 9.68, 24.393], [2.284, 6.091, 21.955], [7.624, 8.978, 20.751], [1.365, 7.897, 22.533], [10.564, 0.934, 26.156], [5.266, 9.686, 24.197], [8.959, 8.05, 16.573], [3.355, 2.492, 18.552], [1.432, 4.429, 24.682], [2.872, 4.428, 26.209], [5.313, 7.934, 26.155], [9.268, 6.18, 25.782], [5.327, 0.891, 22.033], [8.123, 4.429, 26.211], [2.545, 2.679, 24.394], [4.933, 3.014, 22.082], [5.786, 1.021, 19.869], [5.514, 2.739, 18.387], [5.629, 4.708, 18.159], [5.524, 9.395, 20.384], [2.873, 0.928, 26.208], [10.441, 6.206, 18.049], [4.167, 0.518, 18.731], [8.438, 4.138, 19.406], [7.795, 2.681, 24.395], [4.017, 6.179, 25.783], [4.018, 9.678, 25.782], [6.682, 4.431, 24.683], [3.648, 4.611, 18.432], [5.568, 6.195, 21.959], [0.629, 9.647, 21.878], [2.545, 9.68, 24.394], [1.048, 2.824, 20.113], [1.638, 5.728, 20.231], [2.572, 7.788, 18.777], [5.62, 7.445, 15.246], [2.447, 6.252, 16.285], [1.356, 4.374, 22.606], [6.452, 4.415, 22.617], [3.269, 2.614, 16.366], [0.382, 2.712, 22.044], [1.432, 0.93, 24.683], [9.269, 2.68, 25.784], [10.564, 4.435, 26.152], [10.518, 2.687, 24.198], [6.43, 8.072, 22.418], [8.123, 7.929, 26.208], [1.433, 7.93, 24.68], [9.268, 9.679, 25.783], [2.872, 7.928, 26.206], [10.517, 9.689, 24.196], [10.516, 6.188, 24.197], [2.527, 9.72, 18.929], [0.938, 9.356, 17.094], [6.472, 9.153, 17.367], [2.061, 5.957, 18.302], [2.545, 6.178, 24.394], [4.508, 9.398, 22.03], [6.682, 7.93, 24.682], [1.295, 0.975, 22.6], [6.682, 0.929, 24.682], [0.671, 1.905, 15.556], [7.795, 6.179, 24.396], [10.564, 7.935, 26.153], [3.95, 7.389, 21.86], [4.018, 2.679, 25.784], [5.267, 2.685, 24.2], [5.313, 4.434, 26.155], [5.314, 0.931, 26.154], [5.266, 6.188, 24.198], [10.709, 8.911, 15.594], [9.754, 1.31, 20.997], [8.837, 6.894, 17.863], [5.22, 8.201, 16.783], [7.517, 5.742, 17.626], [7.883, 6.014, 21.328], [1.77, 1.152, 18.352], [6.149, 4.177, 13.291], [1.622, 9.181, 14.38], [8.344, 1.967, 14.563], [7.939, 5.81, 14.762], [3.966, 4.828, 22.141], [8.375, 7.803, 19.33], [1.639, 3.216, 15.953], [7.793, 4.319, 20.94], [2.811, 9.766, 21.002], [0.595, 8.386, 12.138], [7.571, 10.71, 19.865], [3.923, 2.483, 20.489], [9.496, 1.706, 18.197], [5.929, 5.235, 20.12], [9.233, 9.182, 21.78], [6.296, 5.599, 14.531], [1.206, 3.882, 17.537], [7.853, 0.62, 13.684], [9.047, 3.706, 21.994], [0.581, 9.964, 19.782], [10.626, 1.343, 19.376], [3.795, 9.134, 16.786], [6.641, 2.794, 20.868], [5.583, 4.88, 16.01], [9.538, 10.045, 15.08], [5.022, 6.895, 17.896]]}, "run_times": ["melt and quench of 2 cells with the learned potential PET-MAD, 64 runs (177 atoms): 2,484 to 8,202 s each on 4 vCPUs (AMD EPYC, Intel Xeon).", "r²SCAN relaxation, 128 runs (177 atoms): 149 to 1,150 s each on 16 vCPUs (AMD EPYC, Intel Xeon).", "HSE06 single point, 4 runs (177 atoms): 838 to 1,922 s each on 16 vCPUs (AMD EPYC, Intel Xeon)."]}